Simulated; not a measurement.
{"formula": "Zr3Ir2CuZn2Al", "space_group": "Amm2", "property": "Bader charges", "method": {"name": "r²SCAN, with Bader's analysis of the density", "program": "our DFT code", "known_error": "In our tests on over 100 crystals, our DFT code's and VASP's mean charges of an element differed by 0.01 e in the median, and by about 0.3 e at most, in perchlorates, where our DFT code's match a calculation with all the electrons."}, "notes": ["A Bader charge is not an oxidation state: in a salt it's usually smaller, and in an alloy it also counts how the atoms share the space.", "Our own script averages the atoms' charges, and gives any maximum of the density on a bond between two like atoms of a non-metal or metalloid to those atoms.", "Electrons between the atoms, as in an electride, count as an atom's unless the density has a maximum there.", "The values leave out spin–orbit coupling."], "values": {"mean_charges_e": {"Zr": 1.66, "Ir": -2.29, "Cu": -1.36, "Zn": -0.18, "Al": 1.31}, "mean_basin_volumes_Å3": {"Zr": 13.6, "Ir": 25.6, "Cu": 18.8, "Zn": 15.4, "Al": 9.8}}, "structure": {"cell": {"a": 3.371, "b": 12.495, "c": 7.178}, "sites": [["Zr", "2a", 0, 0, 0], ["Zr", "4d", 0, 0.2055, 0.4], ["Ir", "4e", 0.5, 0.1635, 0.1047], ["Cu", "2a", 0, 0, 0.5996], ["Zn", "4e", 0.5, 0.1286, 0.7267], ["Al", "2b", 0.5, 0, 0.3477]], "relaxed_in": "r²SCAN", "starting_structure": "a calculated one from the Open Quantum Materials Database"}, "ground_state": {"method": "r²SCAN", "program": "our DFT code", "energy_above_hull_meV_per_atom": 17, "magnetic_order": "none"}, "run_times": {"this_property": ["Our DFT code, r²SCAN single point with Bader charges (9 atoms, 600 k-points): 62 s on 4 vCPUs (AMD EPYC)."]}}